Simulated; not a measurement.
{"formula": "Rb2Zn3O4", "space_group": "C2/c", "property": "dielectric response", "method": {"name": "r²SCAN perturbation theory, at 0 K", "program": "dft", "known_error": "In our tests against measurements, in r²SCAN, electronic permittivities of main-group and closed-shell compounds were typically 4% too high (65 crystals), and static ones under 20 were 4% off (85, mostly measured at room temperature)."}, "notes": ["The indices and the reflectance, at normal incidence, hold well below the gap and above the vibrations, and the polarisability is by Clausius and Mossotti's relation. A single permittivity is a mean over directions, and the single index and the reflectance follow from the mean electronic permittivity. The principal indices are listed lowest first, and the birefringence is their spread.", "Tensors have x along a and y in the plane of a and b, and a Born tensor is that of the atom at its site's listed position, with a row for each direction of the field. An element's sites are numbered in the structure's order.", "The listed frequencies are harmonic, at Γ and transverse, with each degenerate set given once. Stability away from Γ wasn't calculated.", "The remaining notes are on the crystal's structure and ground state.", "The gap of an oxide of Zn, Cd, In or tetravalent Sn in r²SCAN is often half the real one."], "values": {"static_permittivity": 9.54, "electronic_permittivity": 3.59, "ionic_permittivity": 5.95, "refractive_index": 1.9, "principal_refractive_indices": [1.878, 1.891, 1.917], "birefringence": 0.04, "reflectance_below_the_gap": 0.096, "electronic_polarisability_Å3_per_formula_unit": 15.4, "static_permittivity_tensor": [[9.31, 0, -0.45], [0, 10.1, 0], [-0.45, 0, 9.18]], "electronic_permittivity_tensor": [[3.61, 0, 0.05], [0, 3.53, 0], [0.05, 0, 3.65]], "born_charges_e": [{"site": "Rb", "mean": 1.24, "tensor": [[1.26, -0.1, 0.07], [-0.13, 1.29, -0.04], [0.07, -0.01, 1.17]]}, {"site": "Zn1", "mean": 1.89, "tensor": [[1.9, 0, -0.04], [0, 1.36, 0], [-0.06, 0, 2.43]]}, {"site": "Zn2", "mean": 2.0, "tensor": [[2.07, -0.12, 0.04], [-0.22, 2.03, 0.13], [0.04, 0.29, 1.9]]}, {"site": "O1", "mean": -2.05, "tensor": [[-2.46, 0.33, -0.11], [0.26, -1.63, 0.1], [-0.11, 0.02, -2.07]]}, {"site": "O2", "mean": -2.13, "tensor": [[-1.82, 0.24, 0.02], [0.31, -2.37, 0.41], [0.03, 0.37, -2.21]]}], "infrared_active_frequencies_cm-1": [71, 82, 88, 101, 107, 116, 128, 129, 147, 178, 206, 210, 237, 273, 308, 326, 375, 387, 406, 449, 457, 467, 499, 557], "permittivity_that_each_adds": [0.26, 0.59, 0.28, 0.08, 0.37, 0.02, 0.05, 0.14, 0.24, 0.22, 0.08, 0.03, 0.19, 0.59, 0.49, 0.59, 0.9, 0.14, 0.17, 0.02, 0.34, 0.03, 0.09, 0.02], "other_optical_frequencies_cm-1": [63, 69, 92, 93, 103, 112, 118, 129, 136, 141, 156, 163, 194, 229, 238, 248, 268, 318, 322, 352, 372, 386, 432, 529, 535, 568, 615], "highest_polar_longitudinal_frequency_cm-1": 575}, "structure": {"cell": {"a": 15.214, "b": 6.491, "c": 5.735, "beta": 101.25}, "sites": [["Rb", "8f", 0.1156, 0.1334, 0.5005], ["Zn", "4e", 0, 0.5162, 0.25], ["Zn", "8f", 0.1948, 0.3855, 0.0888], ["O", "8f", 0.0644, 0.3427, 0.0406], ["O", "8f", 0.2409, 0.3799, 0.7894]], "relaxed_in": "r²SCAN", "starting_structure": "a calculated one from the Materials Project"}, "ground_state": {"method": "r²SCAN", "program": "dft", "energy_above_hull_meV_per_atom": 0, "magnetic_order": "none"}, "notes_on_the_results": {"notes": ["Of the 5.95 that the ions add to the mean permittivity, 0.90 comes from the vibration at 375 cm⁻¹ (kinetic energy 74% O and 26% Zn), 0.59 from that at 326 cm⁻¹ (63% O and 37% Zn) and 0.59 from that at 82 cm⁻¹ (66% Rb and 25% Zn). The lowest vibration that adds 0.1 or more is at 71 cm⁻¹ (75% Rb and 18% Zn), and adds 0.26. The polar vibrations' mean frequency, weighted by what each adds and taken over inverse squares, is 145 cm⁻¹.", "The lowest optical vibration's kinetic energy is 94% Rb, and the highest one's 98% O.", "The structure's symmetry forbids piezoelectricity."]}, "run_times": {"this_property": ["r²SCAN DFPT Γ-point phonons, permittivity and Born charges with their ground state (18 atoms, 60 k-points, further k-points of its own for the field's response): 1.8 min on 16 vCPUs (AMD EPYC)."]}}